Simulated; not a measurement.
{"formula": "C26H20Mn2N4O12P2", "space_group": "P-1", "property": "effective masses", "method": {"name": "r²SCAN+rVV10 without spin–orbit coupling or phonons, as the bare bands' conductivity masses, averaged over each edge's carriers at 300 K", "program": "The DFT code and BoltzTraP2 26.3.1", "known_error": "We have no test on magnets or on bands as narrow as its electrons' and holes', whose masses depend strongly on the functional, and whose real carriers often hop as small polarons."}, "notes": ["A carrier's mass is the harmonic mean over directions.", "The distance to the next band is the least at one k-point, among the states within 0.1 eV of the edge.", "The moments are held in their order, which a real crystal may have lost at 300 K. Another order, even of nearly the same energy, can halve or double a heavy mass.", "Values are capped at 50 mₑ. A heavier mass is only rough, and the interpolation's noise can make it far too light.", "Coordinates of k are in the reciprocal axes of the conventional cell.", "The remaining notes are on the crystal's structure and ground state.", "Without a U, the gap in r²SCAN+rVV10 of a compound with moments on an open d shell can be several times too narrow.", "r²SCAN+rVV10 can choose the wrong magnetic order, or give one to a crystal that really has none."], "caution": "Some of these results are doubtful; see the notes after them.", "structure": {"cell": {"a": 7.606, "b": 9.397, "c": 10.616, "alpha": 113.85, "beta": 91.49, "gamma": 102.43}, "sites": [["N", "2i", 0.1005, 0.2005, 0.3079], ["N", "2i", 0.3286, 0.3821, 0.2077], ["H", "2i", 0.0198, 0.3663, 0.6948], ["H", "2i", 0.0787, 1.0096, 0.7188], ["H", "2i", 0.1363, 0.9106, 0.47], ["H", "2i", 0.1464, 0.5303, 0.9395], ["H", "2i", 0.2253, 0.6314, 0.7335], ["H", "2i", 0.2904, 0.8918, 0.2084], ["H", "2i", 0.3843, 0.3028, 0.811], ["H", "2i", 0.4245, 0.7991, 0.6397], ["H", "2i", 0.4355, 0.1725, 0.5622], ["H", "2i", 0.4602, 0.4082, 0.05], ["Mn", "2i", 0.1923, 0.1236, 0.0964], ["C", "2i", 0.0119, 0.889, 0.644], ["C", "2i", 0.041, 0.3212, 0.5864], ["C", "2i", 0.0445, 0.833, 0.5051], ["C", "2i", 0.1567, 0.4207, 0.5377], ["C", "2i", 0.1826, 0.3539, 0.3961], ["C", "2i", 0.2469, 0.5835, 0.625], ["C", "2i", 0.3008, 0.4507, 0.3421], ["C", "2i", 0.3561, 0.6756, 0.5729], ["C", "2i", 0.3853, 0.6121, 0.4306], ["C", "2i", 0.4393, 0.4699, 0.1572], ["C", "2i", 0.4741, 0.3681, 0.7641], ["C", "2i", 0.4847, 0.0162, 0.9349], ["C", "2i", 0.4981, 0.7027, 0.3726], ["P", "2i", 0.0529, 0.7416, 0.0668], ["O", "2i", 0.0266, 0.881, 0.0346], ["O", "2i", 0.1185, 0.3608, 0.9191], ["O", "2i", 0.1601, 0.6462, 0.9508], ["O", "2i", 0.1809, 0.8145, 0.2103], ["O", "2i", 0.3614, 0.0826, 0.9291], ["O", "2i", 0.4106, 0.0287, 0.1559]], "relaxed_in": "r²SCAN+rVV10", "starting_structure": "a measured one from the Crystallography Open Database"}, "values": {"electron_mass_mₑ": 3.0, "electron_masses_by_direction_mₑ": {"at 12° from [110]": 1.6, "at 19° from a": 2.7, "normal to the ab plane": "over 50"}, "electron_density_of_states_mass_mₑ": 4.2, "effective_density_of_conduction_states_at_300_K_per_cm3": 2.1e+20, "conduction_bottom_at": "zone-boundary point k = (0, 0.5, −0.5)", "distance_to_the_next_conduction_band_of_its_spin_eV": 0.29, "hole_mass_mₑ": "over 50", "hole_masses_by_direction_mₑ": {"at 5° from the normal to the ac plane": "over 50", "at 15° from [10−1]": "over 50", "at 23° from a": "over 50"}, "hole_density_of_states_mass_mₑ": 20, "effective_density_of_valence_states_at_300_K_per_cm3": 2.3e+21, "valence_top_at": "zone-boundary point k = (0, 0, 0.5)", "distance_to_the_next_valence_band_of_its_spin_eV": 0.25}, "ground_state": {"method": "r²SCAN+rVV10", "program": "dft", "energy_above_hull_meV_per_atom": 177, "magnetic_order": "antiferromagnetic"}, "notes_on_the_results": {"notes": ["The conduction band comes within 0.02 eV of its bottom at the zone-boundary point k = (0, 0.5, 0) too.", "Electrons, whose edge lies at the zone-boundary point k = (0, 0.5, −0.5): 1.61 mₑ at 12° from [110], 2.72 at 19° from a and 2700 normal to the ab plane, with a harmonic mean of 3.03. Their band comes within 0.02 eV of that edge at the zone-boundary point k = (0, 0.5, 0), where the gap counts as direct. Their density-of-states mass, with all bands and valleys, is 4.16 mₑ. At the edge's own wavevector, the next band of its spin lies 0.40 eV higher. Among the states within 0.1 eV of the edge, that vertical distance falls to about 0.29 eV.", "The valence band comes within 0.02 eV of its top at the zone-boundary point k = (0, 0.5, 0) too.", "Holes, whose edge lies at the zone-boundary point k = (0, 0, 0.5): 310 mₑ at 5° from the normal to the ac plane, 720 at 15° from [10−1] and 2900 at 23° from a, with a harmonic mean of 610. Their band comes within 0.02 eV of that edge at the zone-boundary point k = (0, 0.5, 0), where the gap counts as direct. Their density-of-states mass, with all bands and valleys, is 20.3 mₑ. At the edge's own wavevector, the next band of its spin lies 0.26 eV lower. Among the states within 0.1 eV of the edge, that vertical distance falls to about 0.25 eV.", "The gap of these bands, 1.27 eV, is well under HSE06's, 2.88, so their edges may be other states than the real ones, or have other shapes."]}, "run_times": {"this_property": ["r²SCAN+rVV10 single point with band energies, 5 runs (66 atoms, 64 k-points, spin-polarised): from 2.5 min (bands at 1 k-point) to 14 min (bands at 320 k-points) on 16 vCPUs (AMD EPYC), summing to 33 min.", "BoltzTraP2, band interpolation and Boltzmann transport (66 atoms, 10 bands, 308 irreducible k-points): 5 s on 4 vCPUs (AMD EPYC).", "Together these used 8.8 vCPU-hours."]}}